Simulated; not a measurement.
{"formula": "MnPt6Sn", "space_group": "P4/mmm", "property": "electric field gradients and quadrupole couplings", "method": {"name": "r²SCAN", "program": "dft", "known_error": "These runs use the DFT code's usual PAW data, as the ground state did."}, "notes": ["The gradients are for atoms at rest. Vzz is the tensor's principal value of largest size. A coupling is the size of eQVzz/h, for the isotope's tabulated quadrupole moment Q (Stone, IAEA, INDC(NDS)-0833, 2021). A site's number counts its element's sites in the structure's order.", "Spin–orbit coupling is left out, which can move the gradients at and beside Pt and Sn. In our tests it moved some heavy elements' by next to nothing, and Bi's in Bi₂Se₃ by over half.", "The gradients are those of the magnetic state, whose order, uneven filling of the orbitals or slight distortion can give a site a gradient or an asymmetry that the structure's symmetry forbids. Where it makes a site's atoms differ, the largest is given. An NQR line leaves out the hyperfine field of that order, which would split it.", "The remaining notes are on the crystal's structure and ground state.", "r²SCAN can give a metal moments that are too large, or that the real one lacks, and can choose the wrong order."], "caution": "Some of these results are doubtful; see the notes after them.", "structure": {"cell": {"a": 3.968, "c": 7.953}, "sites": [["Mn", "1a", 0, 0, 0], ["Pt", "1c", 0.5, 0.5, 0], ["Pt", "1d", 0.5, 0.5, 0.5], ["Pt", "4i", 0, 0.5, 0.242], ["Sn", "1b", 0, 0, 0.5]], "relaxed_in": "r²SCAN", "starting_structure": "a calculated one from the Alexandria database"}, "values": {"sites": {"Mn": {"Vzz_1e21_V_per_m2": 0.01}, "Pt1": {"Vzz_1e21_V_per_m2": -3.27, "asymmetry": 0.0, "Vzz_axis": "along c"}, "Pt2": {"Vzz_1e21_V_per_m2": -14.4, "asymmetry": 0.0, "Vzz_axis": "along c"}, "Pt3": {"Vzz_1e21_V_per_m2": -8.97, "asymmetry": 0.11, "Vzz_axis": "at right angles to c"}, "Sn": {"Vzz_1e21_V_per_m2": 1.34, "asymmetry": 0.0}}}, "ground_state": {"method": "r²SCAN", "program": "dft", "energy_above_hull_meV_per_atom": 12, "magnetic_order": "ferromagnetic"}, "notes_on_the_results": {"notes": ["By Löwdin's projections in the DFT code, Pt1's d orbitals hold 8.99 electrons, and dxy + dx²−y² − (dxz + dyz)/2 − dz² is +0.10, with z along the axis of Vzz; Pt2's d orbitals hold 9.07 electrons, and dxy + dx²−y² − (dxz + dyz)/2 − dz² is +0.01, with z along the axis of Vzz; Pt3's d orbitals hold 9.03 electrons, and dxy + dx²−y² − (dxz + dyz)/2 − dz² is +0.07, with z along the axis of Vzz. These counts move charge from anions to cations, so they compare only between sites with like neighbours, and to about 0.03 electron. A positive imbalance makes Vzz more positive, but uneven p orbitals, which aren't counted, often outweigh it.", "The gradient at Pt1, Pt2 and Pt3 is what is left of large parts that cancel.", "At Mn and Sn, a coarser mesh of k-points may change the gradient by up to a quarter, or by 0.04 × 10²¹ V/m² where it is small.", "We haven't compared a gradient at Pt1, Pt2 and Pt3 with measurement, so the known error doesn't cover it.", "At Mn the asymmetry comes out as 0.00, and 55Mn's coupling and highest NQR line as 0.103 and 0.031 MHz. Only Vzz is given as a value, and it shows only that the gradient is near zero, since in a metal so small a one may be mostly the k-mesh's noise."]}, "run_times": {"this_property": ["r²SCAN single point with electric field gradients (8 atoms, 3,150 k-points, spin-polarised): 94 s on 16 vCPUs (Intel Xeon).", "r²SCAN single point with electric field gradients on a coarser k-mesh as a check (8 atoms, 1,440 k-points, spin-polarised): 50 s on 4 vCPUs (Intel Xeon).", "r²SCAN single point (8 atoms, 784 k-points, spin-polarised): 1.9 min on 4 vCPUs (AMD EPYC).", "Together these used 36 vCPU-minutes."]}}